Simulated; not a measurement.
{"formula": "GdO2", "space_group": "C2/m", "property": "lattice thermal conductivity", "of": {"temperature_K": 600}, "method": {"name": "the phonons' Boltzmann equation with three-phonon, four-phonon and isotope scattering but none by spins, and wave-like tunnelling between branches, on forces from r²SCAN", "program": "The DFT code, phono3py 4.13 and FourPhonon 1.3, with our own scripts for the force constants", "known_error": "In our test of r²SCAN near 300 K on 7 crystals with such strongly damped phonons, it was typically a factor of 1.4 from the measured value, and mostly too low. None of those was a metal or a magnet, or held hydrogen."}, "notes": ["The conductivity is a mean over directions, for the perfect lattice as it is at 0 K, whether or not that survives to this temperature.", "The force constants were fitted to the forces in 244 randomly displaced supercells, with Born charges found by perturbation theory with PBEsol, on the crystal as relaxed in that.", "The forces are those of the antiferromagnetic state that was calculated, at 0 K. Heat that the spins carry is left out, and so is their scattering of phonons. That scattering would lower the lattice's part, above all where the spins are disordered. In our test at 300 K, MnF₂, MnO and MnTe, and NiO and Fe₂O₃ with a U, came out at 0.7 to 1.4 times their measured conductivities, but Cr₂O₃ at 3.4 times.", "The strongest bonds set the cubic forces' share, which says little of a loosely held atom.", "The carriers' medians are weighted by the heat that each mode carries, and that of the free path needn't be the product of the other two. These medians follow whichever modes still carry the heat, so more scattering can raise them.", "Branches are counted from the lowest at each wavevector.", "The phonons' mesh has 2,106 wavevectors, and a listed mode's share of the heat is that of all its equivalent wavevectors together. The modes nearest Γ also stand for the longer waves that the mesh misses, so their shares, and those of the lowest frequencies, depend on the mesh.", "Tunnelling between branches is in the conductivity, and is left out of the shares of the heat and of the medians.", "The grains' walls are taken to scatter every phonon. The values by axis within one grain have the bulk crystal's tunnelling.", "The heat capacity and the diffusivity too are the vibrations' alone.", "Wavevectors q are in the reciprocal axes of the conventional cell.", "The remaining notes are on the crystal's structure and ground state.", "The gap in r²SCAN is typically 20 to 30% too narrow, by our tests.", "r²SCAN can choose the wrong magnetic order, or give one to a crystal that really has none."], "caution": "Some of these results are doubtful; see the notes after them.", "values": {"conductivity_W_per_m_K": 5.7, "conductivity_by_axis_W_per_m_K": {"a": 6.1, "b": 5.9, "c": 4.8}, "principal_conductivities_W_per_m_K": [4.7, 5.9, 6.3], "isotopically_pure_conductivity_W_per_m_K": 5.7, "conductivity_in_100_nm_grains_W_per_m_K": 4.1, "conductivity_by_axis_within_one_100_nm_grain_W_per_m_K": {"a": 4.6, "b": 4.3, "c": 3.4}, "frequency_below_which_heat_is_carried_in_100_nm_grains_cm-1": {"50%": 89, "90%": 199}, "percent_of_heat_by_the_lowest_three_branches_in_100_nm_grains": 67, "lattice_thermal_diffusivity_mm2_per_s": 1.9, "isochoric_heat_capacity_MJ_per_m3_K": 2.9, "heat_carriers": {"median_free_path_nm": 17, "median_speed_km_per_s": 2.8, "median_lifetime_ps": 5.6, "percent_of_heat_capacity_that_carries_half_the_heat": 1.3}, "frequency_below_which_heat_is_carried_cm-1": {"50%": 69, "90%": 167}, "percent_of_heat_by_frequency_cm-1": {"0 to 50": 38, "50 to 100": 31, "100 to 150": 19, "150 to 200": 5, "200 to 250": 1, "250 to 300": 1, "300 to 350": 1, "over 350": 4}, "percent_of_heat_by_branch": {"1": 25, "2": 27, "3": 24, "4": 8, "5": 7, "6": 3, "7 to 18": 7}, "modes_that_carry_the_most_heat": [{"branch": 2, "at": "q = (0, 1/13, 0)", "equivalent_wavevectors": 2, "frequency_cm-1": 22, "speed_km_per_s": 3.3, "lifetime_ps": 130, "percent_of_heat": 2.6}, {"branch": 1, "at": "q = (0, 0, 1/9)", "equivalent_wavevectors": 2, "frequency_cm-1": 18, "speed_km_per_s": 3.1, "lifetime_ps": 140, "percent_of_heat": 2.3}, {"branch": 1, "at": "q = (1/9, 0, 0)", "equivalent_wavevectors": 2, "frequency_cm-1": 18, "speed_km_per_s": 3.3, "lifetime_ps": 130, "percent_of_heat": 2.2}, {"branch": 3, "at": "q = (0, 1/13, 1/9)", "equivalent_wavevectors": 4, "frequency_cm-1": 49, "speed_km_per_s": 5.4, "lifetime_ps": 23, "percent_of_heat": 2.1}, {"branch": 3, "at": "q = (0, 1/13, 0)", "equivalent_wavevectors": 2, "frequency_cm-1": 35, "speed_km_per_s": 5.3, "lifetime_ps": 34, "percent_of_heat": 1.9}, {"branch": 3, "at": "q = (0, 0, 1/9)", "equivalent_wavevectors": 2, "frequency_cm-1": 31, "speed_km_per_s": 5.3, "lifetime_ps": 38, "percent_of_heat": 1.7}, {"branch": 3, "at": "q = (1/9, 0, 0)", "equivalent_wavevectors": 2, "frequency_cm-1": 28, "speed_km_per_s": 5.0, "lifetime_ps": 45, "percent_of_heat": 1.7}, {"branch": 3, "at": "q = (1/9, 1/13, 0)", "equivalent_wavevectors": 4, "frequency_cm-1": 49, "speed_km_per_s": 5.6, "lifetime_ps": 17, "percent_of_heat": 1.6}], "heat_capacity_weighted_anharmonic_linewidth_percent_of_frequency": 4.3, "cubic_forces_at_classical_thermal_displacements_percent_of_harmonic": 25, "four_phonon_percent_of_heat_carrying_phonons_scattering": 10, "tunnelling_percent_of_conductivity": 6}, "structure": {"cell": {"a": 6.587, "b": 3.901, "c": 6.342, "beta": 97.88}, "sites": [["Gd", "4i", 0.1968, 0, 0.2301], ["O", "4i", 0.1507, 0, 0.8576], ["O", "4i", 0.4182, 0, 0.5698]], "relaxed_in": "r²SCAN", "starting_structure": "a guess, made by putting other elements into another crystal's structure, and relaxing or resizing it with learned potentials"}, "ground_state": {"method": "r²SCAN", "program": "dft", "energy_above_hull_meV_per_atom": 0, "magnetic_order": "antiferromagnetic"}, "notes_on_the_results": {"notes": ["The direction of the lowest principal value lies 16° from c.", "The conductivity would be 11% higher without four-phonon scattering, and 1% lower in the relaxation-time approximation.", "Our own correction for the longest sound waves, which phono3py's mesh samples poorly, gives 11% of the conductivity.", "Tunnelling isn't calculated again for the mean values without four-phonon scattering, with one isotope of each element and in grains, but is held at 0.31 W/(m K).", "By the fitted force constants, the lowest optical mode at Γ is 100 cm⁻¹, moving the atoms mostly along a, with 98% of its kinetic energy on Gd; and the lowest mode of the waves that double the cell, at q = (0, 0, 1/2), is 58 cm⁻¹, moving the atoms mostly along b, with 90% of its kinetic energy on Gd.", "At 600 K its phonons are strongly damped. Heat then also shifts their frequencies, which is left out, and can change the value by a third or more.", "A separate calculation of its harmonic spectrum, by frozen waves, found no imaginary mode at its own wavevectors."]}, "run_times": {"this_property": ["Drawing of randomly displaced supercells: 2 s on 4 vCPUs (AMD EPYC).", "r²SCAN single point, 236 runs (spin-polarised): from 10 s (18 atoms, 2×2×2 k-mesh) to 37 s (24 atoms, 16 k-points) on 4 vCPUs (AMD EPYC), summing to 89 min.", "r²SCAN single point, 12 runs (30 atoms, spin-polarised): from 13 s to 20 s (both of those: 16 k-points) on 16 vCPUs (AMD EPYC), summing to 3.4 min.", "PBEsol single point, 2 runs (6 atoms, spin-polarised): 7 s (108 k-points) and 13 s (500 k-points) on 4 vCPUs (AMD EPYC).", "PBEsol relaxation (6 atoms, 108 k-points, spin-polarised, 7 steps): 16 s on 4 vCPUs (AMD EPYC).", "PBEsol single point with band energies, 3 runs (6 atoms, 500 k-points, spin-polarised): from 12 s (bands at 33 k-points) to 24 s (bands at 219 k-points) on 4 vCPUs (AMD EPYC), summing to 48 s.", "PBEsol DFPT permittivity and Born charges with their ground state (6 atoms, 108 k-points, spin-polarised): 35 s on 16 vCPUs (AMD EPYC).", "phono3py and FourPhonon, phonon Boltzmann transport with three-phonon scattering and randomly sampled four-phonon processes, after a fit of force constants to given forces (6 atoms, 2,106 three-phonon q-points): 6.2 min on 16 vCPUs (AMD EPYC).", "Together these used 8.8 vCPU-hours."]}}